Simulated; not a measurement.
{"material": "amorphous Zr₀.₈La₀.₂O₁.₉ on monolayer WSe₂", "family": "amorphous insulators on monolayer channels", "design": {"channel": "WSe2", "host": "Zr", "guest": "La", "share": 0.2, "nitrogen": 0}, "what": "one periodic stack of amorphous Zr₀.₈La₀.₂O₁.₉ and monolayer WSe₂, with two interfaces", "formula": "La8W12Zr32H8O80Se24", "method": "A stack is periodic, with one perfect trigonal prismatic sheet of 12 formula units between the two faces of a film of the insulator. The film was melted and quenched alone by the learned potential PET-MAD, with every mass set to 25 u, and four hydrogens on each face, which extra anions balance (two H₂O in an oxide). Restraints kept it within 21 Å, the anions apart, and each hydrogen on an anion near its face. That potential, with D3's dispersion, laid the sheet on the film and set the stack's height. Then r²SCAN+rVV10 relaxed its atoms for up to about eight steps at Γ, and r²SCAN at one other k-point lined up the sheet and the film's middle by the potentials at their atoms. The insulator's edges are medians over 6 cells of the glass alone, which PET-MAD quenched and r²SCAN relaxed. They are from PBE0 with 1/ε∞ of exact exchange, in one snapshot of PET-MAD's zero-point and 300 K vibrations. The sheet is cut from the 2H crystal, as r²SCAN+rVV10 relaxes that. Its edges are the free sheet's in HSE06, each moved as spin–orbit coupling moves r²SCAN's. The code is our DFT code, but for the crystal, the spin–orbit shifts and the glass's ε∞, which are VASP's.", "check_against_measurements": {"summary": "This method failed its check, against 20 barriers for holes by photoemission on MoS₂ and WS₂ of one or more layers. A change of insulator was 1.31 eV off (root mean square), where 0.5 was allowed and predicting no change gives 1.28. The values were 1.0 eV off, and the worst, one each of TiO₂ and ZnO, 2.5 eV. Three changes of channel on silica were 0.95 eV off, against 0.57. Six conduction edges by internal photoemission were from 0.4 eV too low to 1.4 eV too high. These figures are from before hydrogen was tethered to the anions in the melt. The channel's gap, which the barrier for electrons subtracts, is unchecked, as are the density, the permittivity and the bonds.", "properties": {}}, "caveats": ["The barriers rest on the dipoles of the film's faces, which the potential and the assumed amount of hydrogen set, and the standard errors leave that out. The potential feels no long-range field, and nothing keeps a film unpolarised. So a stack's barriers are for the film's middle, between faces whose own can differ by 2 eV. An insulator that is grown on a sheet may meet it quite differently, and its screening of the sheet's gap isn't included.", "A stack has a gap if r²SCAN gives it over 0.3 eV at its one k-point. The others are averaged in, and the mean is unsound if they are the majority.", "By our own rule, a cell is partly crystallised if its cations' strongest Bragg peak is over half a perfect crystal's. Glassy ones have 0.15 to 0.4 of it, and some lie between.", "The hybrid's gaps of these glasses can miss those of real films by about 2 eV either way. Silica's is 9.9 eV against a measured 8.9 (Afanas'ev and Stesmans, 2000).", "The quick quench leaves defects in some films, such as molecules of water, or silicon with under four anions."], "this_stack": {"electron_barrier_ev": 2.228, "hole_barrier_ev": 1.718, "r2scan_gap_at_one_k_point_ev": 2.245}, "mean_of_all_stacks": {"electron_barrier_ev": 1.833, "hole_barrier_ev": 2.112, "percent_with_a_gap": 100.0}, "partly_crystallised": false, "strongest_bragg_peak_of_the_cations": 0.234, "closest_pair_across_without_hydrogen": {"atoms": "Se–O", "angstrom": 3.02}, "hydrogens_on_no_anion": 0, "oxygens_with_two_or_more_hydrogens": 1, "quench_ps": 13.8, "structure_from_learned_potential": {"lattice_angstrom": [[11.424, 0.0, 0.0], [-5.712, 9.894, 0.0], [0.0, 0.0, 23.229]], "sites_fractional": [["W", 0.1252, 0.6141, 0.0619], ["Se", 0.7909, 0.2811, 0.9896], ["Se", 0.7901, 0.2806, 0.1333], ["W", 0.2905, 0.9464, 0.0617], ["Se", 0.9573, 0.615, 0.9908], ["Se", 0.9565, 0.6132, 0.1323], ["W", 0.1233, 0.1134, 0.0624], ["Se", 0.791, 0.7812, 0.9915], ["Se", 0.7915, 0.7826, 0.1343], ["W", 0.2897, 0.4474, 0.063], ["Se", 0.9584, 0.1155, 0.9904], ["Se", 0.957, 0.1157, 0.1329], ["W", 0.4579, 0.7814, 0.0628], ["Se", 0.1257, 0.448, 0.9903], ["Se", 0.1231, 0.448, 0.1341], ["W", 0.4578, 0.2799, 0.0615], ["Se", 0.1235, 0.9468, 0.9914], ["Se", 0.125, 0.9481, 0.1343], ["W", 0.6255, 0.6138, 0.0631], ["Se", 0.2902, 0.2806, 0.9908], ["Se", 0.2905, 0.28, 0.1332], ["W", 0.7908, 0.9485, 0.062], ["Se", 0.4585, 0.6123, 0.9929], ["Se", 0.4581, 0.6147, 0.1343], ["W", 0.6246, 0.1141, 0.0613], ["Se", 0.2914, 0.7799, 0.9906], ["Se", 0.2902, 0.7805, 0.1342], ["W", 0.7894, 0.4459, 0.0616], ["Se", 0.457, 0.1134, 0.9896], ["Se", 0.4567, 0.1122, 0.1321], ["W", 0.9576, 0.7822, 0.0629], ["Se", 0.6236, 0.4475, 0.9903], ["Se", 0.6237, 0.4454, 0.1332], ["W", 0.9576, 0.2825, 0.0617], ["Se", 0.6236, 0.9464, 0.9901], ["Se", 0.6248, 0.9486, 0.1338], ["Zr", 0.7466, 0.4451, 0.7595], ["O", 0.434, 0.6824, 0.6611], ["O", 0.0141, 0.0809, 0.2707], ["O", 0.2948, 0.259, 0.3652], ["O", 0.3059, 0.174, 0.5428], ["O", 0.539, 0.7136, 0.7782], ["O", 0.9017, 0.6226, 0.7867], ["Zr", 0.1339, 0.4412, 0.5476], ["Zr", 0.3216, 0.1107, 0.4127], ["Zr", 0.9654, 0.3835, 0.7013], ["O", 0.1819, 0.6099, 0.4877], ["O", 0.0523, 0.6726, 0.2664], ["Zr", 0.3803, 0.0535, 0.5826], ["O", 0.8302, 0.325, 0.7664], ["O", 0.7794, 0.6999, 0.4505], ["O", 0.4276, 0.0434, 0.4681], ["O", 0.4533, 0.5085, 0.4688], ["O", 0.667, 0.0039, 0.7898], ["Zr", 0.1084, 0.126, 0.524], ["Zr", 0.2629, 0.9568, 0.8063], ["O", 0.9385, 0.9214, 0.5106], ["O", 0.1252, 0.7309, 0.8501], ["Zr", 0.4851, 0.8512, 0.8133], ["O", 0.9884, 0.7024, 0.4967], ["Zr", 0.9411, 0.7275, 0.7001], ["Zr", 0.4195, 0.3896, 0.5423], ["O", 0.2942, 0.6054, 0.3175], ["O", 0.0715, 0.1084, 0.6108], ["La", 0.8928, 0.7732, 0.8502], ["Zr", 0.5017, 0.541, 0.8244], ["Zr", 0.6133, 0.2212, 0.472], ["O", 0.5122, 0.5896, 0.365], ["Zr", 0.7791, 0.7181, 0.5421], ["O", 0.1512, 0.9858, 0.863], ["O", 0.9778, 0.2071, 0.5326], ["Zr", 0.8665, 0.5485, 0.3122], ["O", 0.6096, 0.2862, 0.6994], ["La", 0.2766, 0.4427, 0.4033], ["O", 0.4279, 0.6876, 0.8696], ["O", 0.3215, 0.4732, 0.584], ["O", 0.9069, 0.515, 0.6857], ["O", 0.673, 0.6242, 0.8675], ["O", 0.4042, 0.9448, 0.8562], ["O", 0.6213, 0.1782, 0.3793], ["O", 0.315, 0.1394, 0.7707], ["O", 0.77, 0.5839, 0.2478], ["La", 0.307, 0.2126, 0.2738], ["Zr", 0.1326, 0.0526, 0.6928], ["La", 0.1608, 0.1824, 0.8421], ["Zr", 0.5699, 0.0965, 0.304], ["O", 0.1037, 0.8774, 0.7492], ["O", 0.6395, 0.5082, 0.5307], ["O", 0.8455, 0.3715, 0.3124], ["O", 0.4458, 0.9267, 0.6352], ["O", 0.0776, 0.3559, 0.6309], ["O", 0.8046, 0.7916, 0.7582], ["Zr", 0.07, 0.6848, 0.5746], ["O", 0.486, 0.2952, 0.4473], ["O", 0.9857, 0.6495, 0.3834], ["O", 0.1371, 0.0556, 0.4447], ["Zr", 0.6114, 0.5791, 0.2868], ["O", 0.3546, 0.8453, 0.7523], ["O", 0.8767, 0.9881, 0.8494], ["Zr", 0.2927, 0.7484, 0.674], ["Zr", 0.2861, 0.4645, 0.6705], ["Zr", 0.5159, 0.7691, 0.3457], ["O", 0.6611, 0.7043, 0.6159], ["O", 0.4726, 0.8537, 0.5274], ["O", 0.4633, 0.8948, 0.2972], ["Zr", 0.9993, 0.8415, 0.4339], ["La", 0.7727, 0.9939, 0.4773], ["Zr", 0.9627, 0.5249, 0.4552], ["O", 0.4845, 0.3735, 0.6247], ["O", 0.5346, 0.2253, 0.2531], ["O", 0.2327, 0.8739, 0.5484], ["O", 0.0372, 0.0806, 0.7619], ["O", 0.1775, 0.5331, 0.7158], ["La", 0.2329, 0.7947, 0.3317], ["O", 0.4503, 0.4944, 0.724], ["O", 0.1256, 0.7648, 0.6575], ["O", 0.9306, 0.8731, 0.3596], ["O", 0.2132, 0.3312, 0.4971], ["O", 0.0137, 0.405, 0.41], ["O", 0.8167, 0.2717, 0.6379], ["O", 0.8879, 0.1519, 0.7055], ["O", 0.9554, 0.8963, 0.6681], ["O", 0.2002, 0.8794, 0.4183], ["La", 0.7209, 0.4194, 0.6113], ["O", 0.9628, 0.4754, 0.5453], ["O", 0.2415, 0.2743, 0.6951], ["O", 0.6855, 0.5088, 0.3508], ["O", 0.6765, 0.8973, 0.3883], ["O", 0.7484, 0.0988, 0.3024], ["O", 0.4416, 0.4324, 0.256], ["Zr", 0.4381, 0.3037, 0.7112], ["Zr", 0.621, 0.5175, 0.4332], ["O", 0.6644, 0.7838, 0.2859], ["O", 0.5621, 0.4017, 0.7891], ["Zr", 0.8285, 0.9822, 0.7566], ["O", 0.3504, 0.056, 0.3313], ["O", 0.6806, 0.8939, 0.6885], ["Zr", 0.9139, 0.1517, 0.6159], ["O", 0.5726, 0.1999, 0.5597], ["O", 0.8892, 0.6687, 0.6029], ["Zr", 0.843, 0.9701, 0.3263], ["O", 0.7295, 0.0181, 0.5857], ["O", 0.9169, 0.1167, 0.3874], ["O", 0.7585, 0.4255, 0.4512], ["O", 0.2015, 0.6184, 0.6017], ["O", 0.3759, 0.7684, 0.4028], ["O", 0.7698, 0.1911, 0.4608], ["O", 0.7233, 0.5723, 0.6987], ["O", 0.3226, 0.092, 0.6574], ["Zr", 0.3251, 0.8219, 0.4776], ["Zr", 0.5738, 0.8269, 0.5952], ["Zr", 0.8401, 0.2406, 0.3757], ["O", 0.3297, 0.3921, 0.852], ["Zr", 0.6254, 0.6885, 0.7024], ["O", 0.6553, 0.7908, 0.5227], ["La", 0.6416, 0.097, 0.6961], ["H", 0.603, 0.3057, 0.2342], ["H", 0.2801, 0.5632, 0.2803], ["H", 0.9935, 0.1159, 0.2367], ["H", 0.0381, 0.6746, 0.2255], ["H", 0.3885, 0.6757, 0.9071], ["H", 0.0788, 0.6537, 0.8246], ["H", 0.1829, 0.7177, 0.8766], ["H", 0.8106, 0.9893, 0.8747]]}, "structure_after_r2scan": {"lattice_angstrom": [[11.424, 0.0, 0.0], [-5.712, 9.894, 0.0], [0.0, 0.0, 23.229]], "sites_fractional": [["W", 0.1036, 0.5887, 0.0606], ["Se", 0.7696, 0.2557, 0.9884], ["Se", 0.7685, 0.2551, 0.1327], ["W", 0.269, 0.9216, 0.0602], ["Se", 0.9357, 0.5898, 0.9892], ["Se", 0.9356, 0.5869, 0.1321], ["W", 0.1022, 0.0873, 0.0617], ["Se", 0.7704, 0.7566, 0.9902], ["Se", 0.7695, 0.7568, 0.134], ["W", 0.2694, 0.4226, 0.0616], ["Se", 0.937, 0.0899, 0.9897], ["Se", 0.9354, 0.0901, 0.1326], ["W", 0.4373, 0.7558, 0.0607], ["Se", 0.1043, 0.4227, 0.9886], ["Se", 0.1029, 0.4232, 0.1333], ["W", 0.4372, 0.2553, 0.0607], ["Se", 0.1009, 0.9208, 0.9897], ["Se", 0.1043, 0.9222, 0.134], ["W", 0.604, 0.5885, 0.0616], ["Se", 0.2686, 0.2546, 0.9897], ["Se", 0.2698, 0.2551, 0.1326], ["W", 0.7689, 0.9227, 0.0614], ["Se", 0.4375, 0.5868, 0.9902], ["Se", 0.437, 0.59, 0.1334], ["W", 0.6026, 0.0884, 0.0602], ["Se", 0.27, 0.7553, 0.9885], ["Se", 0.2702, 0.7557, 0.1324], ["W", 0.7679, 0.4212, 0.0605], ["Se", 0.4357, 0.0889, 0.988], ["Se", 0.4351, 0.0867, 0.1319], ["W", 0.9362, 0.7562, 0.0623], ["Se", 0.6024, 0.4225, 0.9884], ["Se", 0.603, 0.4214, 0.1329], ["W", 0.9367, 0.2576, 0.0609], ["Se", 0.6033, 0.9219, 0.9883], ["Se", 0.6023, 0.9227, 0.1331], ["Zr", 0.7515, 0.4504, 0.7622], ["O", 0.4415, 0.6885, 0.663], ["O", 0.0251, 0.0919, 0.271], ["O", 0.2993, 0.2677, 0.3686], ["O", 0.3127, 0.18, 0.5438], ["O", 0.5581, 0.7295, 0.7805], ["O", 0.9065, 0.6273, 0.7904], ["Zr", 0.1503, 0.4552, 0.5476], ["Zr", 0.3274, 0.1189, 0.4143], ["Zr", 0.9726, 0.3917, 0.7028], ["O", 0.1999, 0.6057, 0.4832], ["O", 0.0554, 0.6828, 0.2661], ["Zr", 0.3881, 0.0593, 0.5811], ["O", 0.8419, 0.3368, 0.7691], ["O", 0.7906, 0.7045, 0.4534], ["O", 0.4307, 0.0514, 0.4725], ["O", 0.4616, 0.5184, 0.4702], ["O", 0.6709, 0.0155, 0.7893], ["Zr", 0.1144, 0.1308, 0.5257], ["Zr", 0.2653, 0.9575, 0.8082], ["O", 0.9451, 0.9247, 0.5127], ["O", 0.1319, 0.7335, 0.8443], ["Zr", 0.492, 0.8587, 0.8141], ["O", 0.0109, 0.711, 0.4954], ["Zr", 0.9483, 0.7323, 0.7013], ["Zr", 0.4263, 0.3957, 0.5431], ["O", 0.3013, 0.6174, 0.3175], ["O", 0.0776, 0.1196, 0.6127], ["La", 0.8974, 0.7873, 0.8485], ["Zr", 0.5064, 0.5483, 0.8253], ["Zr", 0.62, 0.2279, 0.473], ["O", 0.5183, 0.6012, 0.3657], ["Zr", 0.7843, 0.726, 0.5445], ["O", 0.1539, 0.9918, 0.8636], ["O", 0.9819, 0.207, 0.531], ["Zr", 0.8707, 0.5551, 0.3118], ["O", 0.616, 0.2922, 0.7016], ["La", 0.2825, 0.4589, 0.4061], ["O", 0.4249, 0.6857, 0.8671], ["O", 0.3332, 0.4837, 0.5854], ["O", 0.9127, 0.5223, 0.688], ["O", 0.679, 0.6319, 0.8677], ["O", 0.4055, 0.9451, 0.8582], ["O", 0.6226, 0.1824, 0.3803], ["O", 0.3195, 0.1416, 0.7713], ["O", 0.7685, 0.5832, 0.2473], ["La", 0.3086, 0.2208, 0.2772], ["Zr", 0.1397, 0.0566, 0.6912], ["La", 0.1698, 0.1909, 0.8368], ["Zr", 0.5763, 0.1074, 0.3034], ["O", 0.1077, 0.8798, 0.7508], ["O", 0.6447, 0.5151, 0.5324], ["O", 0.8399, 0.3742, 0.3121], ["O", 0.4542, 0.9317, 0.6348], ["O", 0.0869, 0.3673, 0.631], ["O", 0.8172, 0.8035, 0.7556], ["Zr", 0.0752, 0.6902, 0.5762], ["O", 0.4943, 0.304, 0.449], ["O", 0.9917, 0.6562, 0.3832], ["O", 0.1422, 0.0604, 0.4464], ["Zr", 0.6154, 0.5867, 0.288], ["O", 0.3692, 0.8596, 0.7514], ["O", 0.8815, 0.0017, 0.8481], ["Zr", 0.3009, 0.7555, 0.6748], ["Zr", 0.2941, 0.4705, 0.6716], ["Zr", 0.5229, 0.7808, 0.3449], ["O", 0.669, 0.7136, 0.6175], ["O", 0.4798, 0.8627, 0.5269], ["O", 0.4688, 0.9058, 0.296], ["Zr", 0.006, 0.8465, 0.4348], ["La", 0.7805, 0.0004, 0.4777], ["Zr", 0.9703, 0.5301, 0.455], ["O", 0.4877, 0.3809, 0.6272], ["O", 0.5361, 0.2298, 0.2503], ["O", 0.2396, 0.8776, 0.5504], ["O", 0.0388, 0.0793, 0.7588], ["O", 0.1853, 0.5411, 0.7157], ["La", 0.2394, 0.806, 0.3311], ["O", 0.4569, 0.5032, 0.7276], ["O", 0.132, 0.7661, 0.6596], ["O", 0.9357, 0.8797, 0.3608], ["O", 0.2223, 0.3376, 0.4993], ["O", 0.0182, 0.4111, 0.4071], ["O", 0.8254, 0.2827, 0.6382], ["O", 0.8932, 0.1609, 0.7053], ["O", 0.9707, 0.8969, 0.6628], ["O", 0.2092, 0.8883, 0.4183], ["La", 0.7253, 0.4258, 0.6137], ["O", 0.9775, 0.4853, 0.5442], ["O", 0.2478, 0.2814, 0.6987], ["O", 0.693, 0.5201, 0.3521], ["O", 0.6842, 0.9061, 0.3879], ["O", 0.7532, 0.1054, 0.3026], ["O", 0.446, 0.4411, 0.2564], ["Zr", 0.4441, 0.3091, 0.7133], ["Zr", 0.6277, 0.5248, 0.4347], ["O", 0.6712, 0.7919, 0.2855], ["O", 0.5654, 0.4044, 0.791], ["Zr", 0.8306, 0.991, 0.7556], ["O", 0.354, 0.066, 0.332], ["O", 0.6872, 0.902, 0.6886], ["Zr", 0.9211, 0.1665, 0.6145], ["O", 0.5819, 0.2075, 0.561], ["O", 0.8933, 0.6698, 0.6023], ["Zr", 0.8497, 0.9771, 0.3263], ["O", 0.7356, 0.0266, 0.5873], ["O", 0.9233, 0.1245, 0.3865], ["O", 0.7669, 0.4325, 0.4524], ["O", 0.2153, 0.6316, 0.5995], ["O", 0.3862, 0.7836, 0.4024], ["O", 0.7755, 0.1969, 0.4606], ["O", 0.7281, 0.5779, 0.7015], ["O", 0.3298, 0.0975, 0.6567], ["Zr", 0.3305, 0.8273, 0.478], ["Zr", 0.5802, 0.8353, 0.596], ["Zr", 0.8441, 0.2465, 0.3755], ["O", 0.3352, 0.4008, 0.8553], ["Zr", 0.6321, 0.6949, 0.7033], ["O", 0.6616, 0.7983, 0.5235], ["La", 0.6439, 0.1013, 0.6946], ["H", 0.6067, 0.3179, 0.2379], ["H", 0.2883, 0.574, 0.2806], ["H", 0.0025, 0.1321, 0.2395], ["H", 0.0402, 0.6823, 0.2253], ["H", 0.365, 0.6569, 0.8997], ["H", 0.0564, 0.6633, 0.821], ["H", 0.172, 0.6957, 0.8691], ["H", 0.818, 0.0122, 0.8718]]}, "definitions": "The barrier for holes is the channel's valence edge less the insulator's, and that for electrons is the insulator's conduction edge less the channel's. By our own rule, the glass's valence edge passes over one filled level for every 20 anions, which in oxides usually puts it 0.2 to 0.7 eV under the highest, and with nitrogen can put it further. Its conduction edge passes over up to as many empty levels that are spread over fewer than ten atoms.", "run_times": ["r²SCAN and HSE06 on the channel in our DFT code, 2 runs (3 to 12 atoms): 24 to 45 s each on 16 vCPUs (AMD EPYC, Intel Xeon).", "melt, quench and vibrations of the glass with PET-MAD, 6 runs (87 atoms): 1,608 to 2,473 s each on 4 vCPUs (AMD EPYC).", "r²SCAN relaxation of the glass in our DFT code, 6 runs (87 atoms): 138 to 310 s each on 16 vCPUs (AMD EPYC, Intel Xeon).", "levels of the glass in our DFT code, once with HSE06 and twice with dielectric-dependent PBE0, 6 runs (87 atoms): 218 to 367 s each on 16 vCPUs (AMD EPYC, Intel Xeon).", "melt and quench of the film with PET-MAD, 16 runs (128 atoms): 1,091 to 3,009 s each on 4 vCPUs (AMD EPYC, Intel Xeon).", "relaxation of the sheet on the film with PET-MAD and D3, 16 runs (164 atoms): 235 to 775 s each on 4 vCPUs (AMD EPYC, Intel Xeon).", "r²SCAN+rVV10 relaxation of the stack in our DFT code, 16 runs (164 atoms): 88 to 210 s each on 16 vCPUs (AMD EPYC, Intel Xeon)."]}